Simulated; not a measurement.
{"formula": "BaAlNbO5", "space_group": "C2/c", "property": "point defect", "of": {"defect": "La on Ba's site"}, "method": {"name": "HSE06 supercell at one k-point, with the atoms held where r²SCAN left them after a search in PBEsol, and corrected for its size", "program": "VASP 6.6.1, with our DFT code for the band gap and the permittivities, and pydefect 0.10.1 for the correction"}, "notes": ["Charges from +1 to −1 were calculated, in a supercell of 80 atoms whose images lie 10.6 Å apart. There, at one mean-value k-point, away from Γ, VASP relaxed ten defect structures with PBEsol, and then, with r²SCAN, the best at each charge that the defect held. A relaxation stops, often at its first step in the second functional, once it is predicted to gain under 4 meV more in the first or 8 meV in the second, and that gain is counted. One that runs out of steps may have up to 50 meV left. The size correction (after Kumagai and Oba) uses a static permittivity of 13 to 146 by axis.", "Only the nearest neighbours are listed, so longer bonds may be left out.", "In such a compound of Nb, HSE06's gap may be too wide as well as too narrow, and the levels' depths err with it.", "The remaining notes are on the crystal's structure and ground state.", "In a wide-gap oxide of Ti, V, Nb, Ta, Mo or W, the gap in r²SCAN is typically 0 to 15% below the measured edge of absorption, by our tests."], "caution": "Some of these results are doubtful; see the notes after them.", "structure": {"cell": {"a": 7.042, "b": 9.358, "c": 7.524, "beta": 114.39}, "sites": [["Ba", "4e", 0, 0.3321, 0.25], ["Al", "4e", 0, 0.6898, 0.25], ["Nb", "4a", 0, 0, 0], ["O", "4e", 0, 0.0556, 0.25], ["O", "8f", 0.0856, 0.1989, 0.605], ["O", "8f", 0.204, 0.4281, 0.8987]], "relaxed_in": "r²SCAN", "starting_structure": "a guess, made by putting other elements into a known structure and scaling its cell"}, "values": {"host_band_gap_eV": 4.48, "stable_charges": [1, 0], "further_charges_may_be_stable": true, "transition_levels": [{"charges": "+1/0", "above_valence_band_eV": 4.01, "below_conduction_band_eV": 0.47}]}, "ground_state": {"method": "r²SCAN", "program": "our DFT code", "energy_above_hull_meV_per_atom": 56, "magnetic_order": "none"}, "notes_on_the_results": {"notes": ["VASP then ran HSE06 on two of the defect's structures and on the perfect cell, with the atoms held. Those are the states that were stable in r²SCAN or might become so, with any other spin that lay lowest in PBEsol but that neither of the two could hold, and the hybrid hasn't tested any other charge. The valence-band top is the perfect cell's highest level, moved by r²SCAN's step from its k-point to the true top, and the gap of 4.5 eV is HSE06's by our DFT code.", "As the Fermi level rises through the gap, the defect's charge goes from +1 to 0. (+1/0) lies 4.01 eV above the valence-band top and 0.47 eV below the conduction-band bottom. No negative state was found to be stable in the gap (but no starting structure put a second electron into the first one's distortion).", "Counting from the valence-band top, the study from r²SCAN's energies, in the same gap, has (+1/0) at 3.86 eV. That study's energy at a charge of 0 isn't plain r²SCAN's, whose self-interaction tends to spread a carrier. The trapped electron's energy is taken from its orbital, as calculated in the same structure without that carrier.", "At a charge of +1, it has 7 O at 2.40 to 2.62 Å, where Ba had 7 O at 2.59 to 2.78 Å. At a charge of 0, with one unpaired electron and 63% of the atoms' spin on one Nb, it has 7 O at 2.40 to 2.65 Å, where Ba had 7 O at 2.59 to 2.78 Å.", "With self-interaction taken out, the study in r²SCAN traps an electron 0.62 eV from the conduction-band bottom, at a charge of 0. Methods can differ by half an eV or more on such a carrier, even on one structure.", "Where La has a partly filled d or f shell, its levels are less sure, since its structures and spins come from semilocal functionals, and a hybrid too can misplace such a shell. At a charge of −1 the extra electrons spread widely from each of the search's usual starting structures that settled in PBEsol, whose conduction band lies too low. So four distorted starting structures were relaxed again at a k-point where that band lies 0.07 eV higher. None gave a settled structure with those electrons localised in the gap. A DX centre isn't ruled out."], "on_the_method": {"known_error": "Twenty donors' levels were 0.13 eV from measured ones on average, but the eight deeper than 0.1 eV were 0.3 off and the worst 1.2."}}, "run_times": {"this_property": ["Our DFT code, r²SCAN single point (16 atoms, 45 k-points): 12 s on 4 vCPUs (Intel Xeon).", "Our DFT code, HSE06 single point with band energies (16 atoms, 24 k-points, bands at 5 k-points): 64 s on 16 vCPUs (Intel Xeon).", "Our DFT code, r²SCAN single point with band energies (16 atoms, 84 k-points, bands at 4 k-points): 24 s on 4 vCPUs (Intel Xeon).", "Our DFT code, r²SCAN DFPT Γ-point phonons, permittivity and Born charges with their ground state (16 atoms, 45 k-points, further k-points of its own for the field's response): 67 s on 16 vCPUs (Intel Xeon).", "Our DFT code, r²SCAN DFPT Γ-point phonons with their ground state (16 atoms, 160 k-points): 63 s on 16 vCPUs (Intel Xeon).", "pydefect, finite-size charge corrections, 17 runs: 2 to 4 s each on 4 vCPUs, summing to 47 s.", "Its runs, timed or not, include those on the perfect crystal, and the semilocal search for the defect's structures."]}}